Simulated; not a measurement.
{"formula": "In3GaO6", "space_group": "Ia-3", "property": "Raman spectrum", "method": {"name": "harmonic modes at Γ, from force constants, Born charges and Raman tensors by perturbation theory in r²SCAN, with Placzek's formula for a powder's areas at 532 nm and 300 K, off resonance", "program": "The DFT code, with our own scripts for the modes, their symmetries and their areas", "known_error": "In our tests on 40 insulators, half of 110 measured Raman lines were met within 1.4%, and nine in ten within 7%; the line of largest area was the one that is measured strongest in 8 of 10 crystals (whose spectra we took from memory), and no efficiency was set against a measured one."}, "notes": ["Strongest means of largest area. Widths aren't calculated, and a narrow line may stand taller.", "Only a few kinds of bond are examined in naming a mode's motion, so it may also stretch others.", "The remaining notes are on the crystal's structure and ground state.", "The gap of an oxide of Zn, Cd, In or tetravalent Sn in r²SCAN is often half the real one."], "caution": "Some of these results are doubtful; see the notes after them.", "structure": {"cell": {"a": 9.935}, "sites": [["In", "24d", 0.2864, 0, 0.25], ["Ga", "8a", 0, 0, 0], ["O", "48e", 0.0868, 0.1331, 0.6291]], "relaxed_in": "r²SCAN", "starting_structure": "an ordered model of a disordered alloy, made by putting other elements into a structure from the Materials Project or the Crystallography Open Database and relaxing it with the learned potential PET-OMat"}, "values": {"lines_allowed_by_symmetry": 22, "strongest_line_cm-1": 509, "strongest_line_percent_of_area": 37, "strongest_line_efficiency_1e-9_per_cm_per_sr": 77, "total_efficiency_1e-9_per_cm_per_sr": 210, "lines": [{"frequency_cm-1": 109, "symmetry": "Tg", "area_percent_of_strongest": 9, "kinetic_energy_and_motion": "In 94%"}, {"frequency_cm-1": 122, "symmetry": "Tg", "area_percent_of_strongest": "<1", "kinetic_energy_and_motion": "In 93%"}, {"frequency_cm-1": 146, "symmetry": "Ag", "area_percent_of_strongest": 25, "kinetic_energy_and_motion": "In 93%"}, {"frequency_cm-1": 148, "symmetry": "Tg", "area_percent_of_strongest": "<1", "kinetic_energy_and_motion": "In 91%"}, {"frequency_cm-1": 161, "symmetry": "Eg", "area_percent_of_strongest": "<1", "kinetic_energy_and_motion": "In 84%, O 16%"}, {"frequency_cm-1": 204, "symmetry": "Tg", "area_percent_of_strongest": "<1", "kinetic_energy_and_motion": "In 87%"}, {"frequency_cm-1": 221, "symmetry": "Tg", "area_percent_of_strongest": 1, "kinetic_energy_and_motion": "In 92%"}, {"frequency_cm-1": 275, "symmetry": "Eg", "area_percent_of_strongest": 2, "kinetic_energy_and_motion": "O 91%"}, {"frequency_cm-1": 281, "symmetry": "Tg", "area_percent_of_strongest": 12, "kinetic_energy_and_motion": "O 93%; stretches Ga–O and In–O"}, {"frequency_cm-1": 315, "symmetry": "Ag", "area_percent_of_strongest": 7, "kinetic_energy_and_motion": "O 96%; stretches In–O"}, {"frequency_cm-1": 333, "symmetry": "Tg", "area_percent_of_strongest": 35, "kinetic_energy_and_motion": "O 94%; stretches In–O"}, {"frequency_cm-1": 372, "symmetry": "Tg", "area_percent_of_strongest": 4, "kinetic_energy_and_motion": "O 95%; stretches In–O"}, {"frequency_cm-1": 392, "symmetry": "Tg", "area_percent_of_strongest": 11, "kinetic_energy_and_motion": "O 95%; stretches In–O"}, {"frequency_cm-1": 421, "symmetry": "Eg", "area_percent_of_strongest": 2, "kinetic_energy_and_motion": "O 93%; stretches In–O"}, {"frequency_cm-1": 458, "symmetry": "Tg", "area_percent_of_strongest": "<1", "kinetic_energy_and_motion": "O 95%; stretches In–O"}, {"frequency_cm-1": 484, "symmetry": "Tg", "area_percent_of_strongest": "<1", "kinetic_energy_and_motion": "O 92%; stretches In–O"}, {"frequency_cm-1": 509, "symmetry": "Ag", "area_percent_of_strongest": 100, "kinetic_energy_and_motion": "O 98%; stretches In–O"}, {"frequency_cm-1": 523, "symmetry": "Tg", "area_percent_of_strongest": "<1", "kinetic_energy_and_motion": "O 98%; stretches In–O"}, {"frequency_cm-1": 538, "symmetry": "Tg", "area_percent_of_strongest": "<1", "kinetic_energy_and_motion": "O 97%; stretches In–O"}, {"frequency_cm-1": 599, "symmetry": "Eg", "area_percent_of_strongest": 18, "kinetic_energy_and_motion": "O 100%; stretches In–O"}, {"frequency_cm-1": 619, "symmetry": "Ag", "area_percent_of_strongest": 25, "kinetic_energy_and_motion": "O 99%; stretches In–O and Ga–O"}, {"frequency_cm-1": 643, "symmetry": "Tg", "area_percent_of_strongest": 12, "kinetic_energy_and_motion": "O 97%; stretches In–O"}], "optical_modes_by_where_symmetry_allows_them": {"Raman": "4Ag + 4Eg + 14Tg", "infrared": "16Tu", "neither Raman nor infrared": "5Au + 5Eu"}, "mean_electronic_permittivity": 4.28}, "ground_state": {"method": "r²SCAN", "program": "dft", "energy_above_hull_meV_per_atom": 39, "magnetic_order": "none"}, "notes_on_the_results": {"notes": ["In the vibration at 509 cm⁻¹, with the largest move of an atom taken as 0.1 Å, the first-order changes of length include +0.05 Å for Ga–O (2.03 Å long) and −0.09 to +0.03 Å for In–O (2.13 to 2.22 Å long, and changing most at 2.19).", "With a least direct gap of only 1.85 eV in r²SCAN, the Raman strengths are rough, and in our test a gap of 1.2 eV gave ZnO the wrong strongest line. They grow fast as a gap narrows, so any error in the gap shows in them, and a laser of 2.33 eV that is near the real gap, or above it, gives other strengths, by resonance.", "A separate calculation of its harmonic spectrum, by frozen waves, found no imaginary mode at its own wavevectors.", "The remaining notes are on the crystal's structure and ground state.", "Another structure of this formula, one from Alexandria in space group R-3, lies 19 meV per atom below the crystal."]}, "run_times": {"this_property": ["r²SCAN DFPT Γ-point phonons, permittivity and Born charges with their ground state (40 atoms, 32 k-points, further k-points of its own for the field's response): 2.5 min on 16 vCPUs (AMD EPYC).", "r²SCAN DFPT Raman tensors and χ⁽²⁾ with their ground state (40 atoms, 3×3×3 k-mesh, 4×4×4 k-mesh for the density and further k-points of its own for the field's response): 6.7 min on 16 vCPUs (AMD EPYC).", "Together these used 2.5 vCPU-hours."]}}